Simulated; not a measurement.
{"formula": "LaYGa6", "space_group": "P4/mmm", "property": "optical response and colour of a metal", "method": {"name": "r²SCAN", "program": "dft", "known_error": "In our tests on 21 metals, its reflectance near 633 nm missed the measured one by 4 percentage points in the median, but by 19 to 28 in copper, TiN and AuAl₂, and in an earlier test by 38 in VN."}, "notes": ["The spectrum is that of independent particles, without local fields or spin–orbit coupling. The free electrons' damping isn't calculated, but taken as 0.1 eV. The transitions between bands are smeared by 0.1 eV, and their lifetimes, which would smooth peaks and dips, are left out.", "A reflectance is a flat surface's at normal incidence, and the colour is that of its mirror reflection in daylight. They and ε are means over polarisations. The film is free-standing and has that mean ε, and the sunlight is AM1.5G. The sphere is far smaller than the wavelength, and a value for a range is a mean over photon energy.", "r²SCAN misplaces the f levels of La, so the transitions from or to them are unreliable.", "The lowest plasmon is taken as the first energy at which ε₁ rises through zero with an ε₂ under 2, or under 5 if that zero is sharp. The strongest peak of energy loss can lie far higher. Over 8 eV ε₁ often grazes zero, so the plasmon can be many eV wide, and another zero could have counted. Its energy hasn't been tested against measurement."], "caution": "The crystal's structure or ground state is in some doubt; see the notes after the results.", "structure": {"cell": {"a": 4.354, "c": 8.689}, "sites": [["La", "1a", 0, 0, 0], ["Y", "1b", 0, 0, 0.5], ["Ga", "1c", 0.5, 0.5, 0], ["Ga", "1d", 0.5, 0.5, 0.5], ["Ga", "4i", 0, 0.5, 0.2593]], "relaxed_in": "r²SCAN", "starting_structure": "a guess, made by putting other elements into another crystal's structure, and relaxing or resizing it with learned potentials"}, "values": {"unscreened_plasma_energy_of_free_electrons_eV": 6.23, "polarisation_of_plasmon_and_onset": "none, as they are those of the mean ε", "lowest_plasmon_eV": 13.77, "interband_onset_eV": null, "reflectance_percent": {"450 nm": 73, "550 nm": 73, "633 nm": 72, "650 nm": 72}, "permittivity_at_633_nm": {"ε1": -18, "ε2": 33}, "interband_ε2": {"0.5 eV": 73, "0.75 eV": 31, "1 eV": 34, "1.25 eV": 43, "1.5 eV": 40, "2 eV": 31, "3 eV": 10, "5 eV": 7.0}, "plasmonic_quality_−ε1/ε2_at_633_nm": 0.55, "colour_CIELAB": {"L*": 89, "a*": 0, "b*": 0, "C*": 0}, "sunlight_absorbed_by_an_opaque_piece_percent": 27, "daylight_through_a_10_nm_film_percent": 14, "width_of_hyperbolic_range_eV": 0.0, "absorption_of_a_small_sphere_in_water_um2_per_um3": {"400 to 700 nm": 10, "700 to 1350 nm": 3.4}, "mean_interband_ε2_from_800_to_2500_nm": 40}, "ground_state": {"method": "r²SCAN", "program": "dft", "energy_above_hull_meV_per_atom": 143, "magnetic_order": "none"}, "notes_on_the_results": {"notes": ["The free electrons' plasma energy is 6.23 eV (6.2 across c and 6.3 along c). With the transitions between bands, the lowest plasmon lies at 13.77 eV, where the mean ε₁ rises through zero and ε₂, with the free electrons' part, is 0.18.", "Up to 8 eV, the mean ε₂ of the transitions between bands has local peaks of 43 at 1.3 eV and 7.5 at 5.2 eV. It is already over 1 at 0.3 eV, the lowest energy that is looked at, so no onset is given. A clear window, in which it stays under 1 just above the plasmon, is looked for only where the plasmon lies under 5 eV.", "The absorption of a small sphere of it in water has no strong, clear peak between 0.5 and 5 eV, but rises to 72 μm² per μm³ by 5 eV. The sphere's plasmon needs ε₁ near −3.5 and a small ε₂.", "The remaining notes are on the crystal's structure and ground state.", "Another structure of this formula, one from OQMD in space group P-6m2, lies 108 meV per atom below the crystal."]}, "run_times": {"this_property": ["r²SCAN single point with independent-particle optics (8 atoms, 384 k-points, 192-point k-mesh for the optics, 117 bands, k·p interpolation between the k-points): 40 s on 4 vCPUs (AMD EPYC)."]}}